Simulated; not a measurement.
{"film": "amorphous In–Zn oxide (In:Zn = 1:3)", "defect": "one added H", "method": "Plane-wave PAW DFT in VASP 6.6.1, with the potentials In_d, Ga_d_GW, Zn, O and H, at 450 eV, in a periodic amorphous cell of about 72 metal atoms, made self-consistent at the one k-point (¼, ¼, ¼). Each run begins with a rough one in PBEsol, which in a charged cell gives a BRMIX warning, as it starts from neutral atoms. Every run is a single point at a structure that r²SCAN relaxed in our DFT code, in a cell that a learned potential had quenched. A defect's structure is a minimum from a search about one site. It needn't be the lowest there, nor its charge the stable one. The cell has one defect for about 100 O, and a uniform background cancels any charge. Its O are matched to the perfect film's by the least movement, which also names any vacant site, and a distance from the defect is from the nearest of that site and its H. r²SCAN and LAK are meta-GGAs, and HSE06 is a screened hybrid. A quadrupole coupling, as NMR sees it, is C_Q = eQV_zz/h, where V_zz is the largest principal value in size of the electric field gradient at the nucleus, with the atoms at rest and no spin. η is that tensor's asymmetry, from 0 to 1, and near 1 the sign of C_Q means little. Q is 2.85783 for ²H, −25.58 for ¹⁷O, 772 for ¹¹⁵In, 107 for ⁷¹Ga and 122 for ⁶⁷Zn, in mb (Pyykkö, Mol. Phys. 116, 1328, 2018), the last good to 8%. The cores are frozen, so their polarisation is left out. The atoms described are any H, any hydroxyl's O, the nearest metal to any H on metal and, where electrons are trapped, the nearby metal or pair of metals whose spheres gain most s electrons in r²SCAN. Beside an H, those must also match the metals that hold the electrons in our DFT code. If that leaves no O or no metal, the most changed one is added, which is that within 4 Å whose 1s level the defect moves most, up or down. In, Ga and Zn count as bonded to O within 2.65, 2.35 and 2.5 Å, and to H within 2.45, 2.2 and 2.25, and H to O within 1.3.", "film's_making": "The film is modelled by 7 cubic, periodic and stoichiometric cells of 153 atoms, with no surface and no hydrogen of their own. A learned potential cooled each from a melt, at 30 K/ps from 1,900 to 700 K, at no pressure. Most compositions were cooled more slowly, but those like this one then tend to crystallise. 3 more of this film's cells were dropped for beginning to crystallise. r²SCAN relaxed the cells to zero pressure, though a cube keeps a shear stress of about 1 GPa, and aged them: it put a vacancy (neutral, and +2) or a proton at each O, or a hydride beside each metal atom, relaxed, undid that and relaxed again, and kept any form that was over 0.04 eV lower with no O–O or metal–metal bond. A wider search can still find lower ones. A sputtered or ALD film isn't made so, and its structure may differ.", "known_errors": "Against PySCF's r²SCAN with all electrons in 11 small molecules, the gradients at In, Ga and Zn were on average 10 to 12% too small with the usual potentials, and 2 to 4% with semicore ones, which free the next s and p shells. With either they were about 4% too small at O, and 3% too large at H. In four cells of amorphous InGaZnO₄, semicore potentials raised In's by 10%, Ga's by 9% and Zn's by 4%. No value here is corrected for that. In five defects' cells with the usual potentials, a cutoff of 600 eV or four k-points moved an element's in r²SCAN by under 1% on average. No larger cell was tried, and no second code has repeated a film.", "lab_check": "Against seven measured couplings of Zn, Ga and O in crystalline oxides and hydroxides, r²SCAN's median miss was 20%, which misses our bar of 15%, LAK's 20% and HSE06's 18%. r²SCAN's were 20 to 26% too small at three Ga, 43% at the one Zn, and up to 17% too large at three O. With semicore potentials, which we tried afterwards, its median miss was 18%. We found none at In or H, or in a film.", "series": "Quadrupole couplings: added H atoms in amorphous In–Zn oxide (In:Zn = 1:3)", "cell": {"name": "cell 1, site 94", "atoms_with_no_defect": "In18 Zn54 O81", "side_Å": 12.35, "film's_density_g/cm³": 6.03}, "charge": "+1", "hydrogen_is": "a hydroxyl", "atoms_within_4_Å_of_the_defect_or_described_below,_by_their_numbers_in_this_cell,_xyz_in_Å": "H 153: 0.00 0.00 0.00; O 130: 0.25 0.32 0.93; O 114: -0.41 -0.58 -1.43; Zn 31: -1.13 -0.65 1.94; In 7: 2.29 -0.18 0.94; O 94: 2.15 1.09 -0.85; O 146: -0.85 2.41 -0.72; Zn 46: 1.34 -1.05 -2.04; Zn 35: -1.07 1.08 -2.21; O 128: 1.90 -1.89 -0.31; Zn 20: -1.83 1.91 0.87; In 11: 1.14 2.68 0.01; O 82: -2.77 0.13 1.09; Zn 26: 0.31 -3.01 -0.01; O 72: -0.93 -2.65 1.36; Zn 40: -1.71 -1.71 -2.20; O 127: -1.45 1.51 2.79; O 136: 2.82 2.31 1.50; O 122: 2.39 -0.50 3.16", "about_this_form": ["A wider search in r²SCAN has since found a lower form at this site and charge.", "The film doesn't go back once this defect is undone, so its changes include a lasting rearrangement."], "nuclei": [{"nucleus": "²H of atom 153", "is": "a hydroxyl's H", "neighbours_(and_how_many_O_each_metal_has)": "nearest O at 1.011 and 1.59 Å; its O has Zn at 1.97 Å (5 O), In at 2.10 Å (6 O)", "C_Q_MHz": {"r²SCAN": 0.168, "LAK": 0.164, "HSE06": 0.168}, "η": {"r²SCAN": 0.06, "LAK": 0.07, "HSE06": 0.06}}, {"nucleus": "¹⁷O of atom 130", "is": "a hydroxyl's O", "neighbours_(and_how_many_O_each_metal_has)": "Zn at 1.97 Å (5 O), In at 2.10 Å (6 O); H at 1.011 Å", "from_the_defect_Å": 1.01, "in_the_perfect_film": "Zn at 1.98 Å (4 O), In at 2.10 Å (5 O), In at 2.13 Å (5 O), In at 2.40 Å (6 O)", "moved_from_there_Å": 0.54, "in_the_perfect_film_in_r²SCAN": {"C_Q_MHz": -0.96, "η": 0.19}, "C_Q_MHz": {"r²SCAN": -3.74, "LAK": -4.09, "HSE06": -3.71}, "η": {"r²SCAN": 0.64, "LAK": 0.53, "HSE06": 0.7}}, {"nucleus": "⁶⁷Zn of atom 20", "is": "the most changed metal within 4 Å", "neighbours": "O at 1.93, 2.00, 2.03 and 2.08 Å; nearest metal Zn at 2.78 Å", "from_the_defect_Å": 2.78, "in_the_perfect_film": "O at 1.92, 2.01, 2.03 and 2.07 Å; nearest metal Zn at 2.74 Å", "moved_from_there_Å": 0.21, "in_the_perfect_film_in_r²SCAN": {"C_Q_MHz": -20.0, "η": 0.23}, "C_Q_MHz": {"r²SCAN": -22.4, "LAK": -22.9, "HSE06": -23.4}, "η": {"r²SCAN": 0.32, "LAK": 0.32, "HSE06": 0.28}}], "other_atoms_within_4_Å": {"columns": "the atom (and its neighbours), its distance from the defect in Å, C_Q in MHz in the perfect film in r²SCAN, the same here in r²SCAN, LAK and HSE06, and η here in r²SCAN", "rows": ["O 114 (Zn3, was Zn4) 1.59 1.59 1.89 -1.81 1.96 0.98", "Zn 31 (5 O, was 4 O) 2.34 9.7 -12.0 -12.4 -12.6 0.67", "In 7 (6 O, was 5 O) 2.48 179 -254 -252 -265 0.58", "O 94 (In2Zn) 2.56 3.49 3.90 3.67 4.10 0.60", "O 146 (In2Zn2) 2.66 1.66 1.80 1.73 1.89 0.29", "Zn 46 (4 O) 2.66 -20.3 -18.5 -18.8 -19.3 0.95", "Zn 35 (4 O) 2.68 45.5 45.6 46.6 45.9 0.21", "O 128 (InZn3) 2.70 -1.82 -0.98 -0.89 -1.09 0.40", "In 11 (5 O, was 6 O) 2.91 285 284 281 298 0.75", "O 82 (Zn4) 2.98 2.71 -1.86 -1.80 -1.91 0.68", "Zn 26 (3 O) 3.03 55.3 50.6 51.7 51.3 0.28", "O 72 (Zn4, was Zn3) 3.12 2.87 -1.90 -1.78 -1.96 0.74", "Zn 40 (4 O) 3.27 24.4 26.8 27.3 27.5 0.85", "O 127 (InZn3, was In2Zn2) 3.49 3.75 3.40 3.28 3.47 0.64", "O 136 (In3Zn2, was In2Zn2) 3.94 1.25 -1.43 -1.40 -1.45 0.89", "O 122 (In2Zn2) 3.99 -2.53 3.34 3.15 3.53 0.38"]}, "run_times": ["r²SCAN ground state, with core levels and field gradients, in VASP, 2 runs (153 to 154 atoms): 453 to 464 s each on 16 vCPUs (AMD EPYC, Intel Xeon).", "LAK ground state, with core levels and field gradients, in VASP (154 atoms): 562 s on 16 vCPUs (Intel Xeon).", "HSE06 ground state, with core levels and field gradients, in VASP (154 atoms): 2,061 s on 16 vCPUs (AMD EPYC)."]}